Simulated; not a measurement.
{"formula": "SrZn2Sb2", "space_group": "P-3m1", "property": "point defect", "of": {"defect": "V on Zn's site"}, "method": {"name": "HSE06 supercell at one k-point, with the atoms held where r²SCAN+rVV10 left them after a search in PBEsol, and corrected for its size", "program": "VASP 6.6.1, with our DFT code for the band gap and the permittivities, and pydefect 0.10.1 for the correction", "known_error": "Twelve levels of V to Ni in five semiconductors, none an oxide or halide, lay 0.2 eV too near the valence band on average and up to 0.75; those tests had no host whose gap r²SCAN closes."}, "notes": ["Where V has a partly filled d or f shell, its levels are less sure, since its structures and spins come from semilocal functionals, and a hybrid too can misplace such a shell.", "Only the nearest neighbours are listed, so longer bonds may be left out."], "caution": "Some of these results are doubtful; see the notes after them.", "structure": {"cell": {"a": 4.486, "c": 7.684}, "sites": [["Sr", "1a", 0, 0, 0], ["Zn", "2d", "1/3", "2/3", 0.3669], ["Sb", "2d", "1/3", "2/3", 0.729]], "relaxed_in": "r²SCAN+rVV10", "starting_structure": "a measured one from the Crystallography Open Database"}, "values": {"host_band_gap_eV": 0.38, "stable_charges": [0], "transition_levels": []}, "ground_state": {"method": "r²SCAN+rVV10", "program": "our DFT code", "energy_above_hull_meV_per_atom": 0, "magnetic_order": "none"}, "notes_on_the_results": {"notes": ["Charges from +3 to −1 were calculated, in a supercell of 50 atoms whose images lie 10.9 Å apart. There, at one mean-value k-point, away from Γ, VASP relaxed 27 defect structures with PBEsol, and then, with r²SCAN+rVV10, the best at each charge that the defect held. A relaxation stops, often at its first step in the second functional, once it is predicted to gain under 4 meV more in the first or 8 meV in the second, and that gain is counted. One that runs out of steps may have up to 50 meV left. The size correction (after Kumagai and Oba) uses a static permittivity of 18 to 21 by axis, from our DFT code's perturbation theory with r²SCAN. That functional gives this crystal next to no gap, so the permittivity is a rough one, from a coarse k-mesh that avoids the points of high symmetry.", "VASP then ran HSE06 on four of the defect's structures and on the perfect cell, with the atoms held. Those are the states that were stable in r²SCAN or might become so, with any other spin that lay lowest in PBEsol but that neither of the two could hold, and the hybrid hasn't tested any other charge. The valence-band top is the perfect cell's highest level, moved by r²SCAN's step from its k-point to the true top, and the gap of 0.4 eV is HSE06's by our DFT code. Spin–orbit coupling is left out, and may narrow that gap by up to a few tenths of an eV.", "The defect is neutral at every Fermi level, with no level found in the gap. No positive state was found to be stable in the gap (though the crossing (+1/0) lies only 0.13 eV inside the valence band). No negative state was found to be stable in the gap (though the crossing (0/−1) lies only 0.38 eV inside the conduction band).", "Counting from the valence-band top, the study from r²SCAN+rVV10's energies, in the same gap, has no level in the gap.", "At a charge of 0, with three unpaired electrons and 93% of the atoms' spin on one V, it has 4 Sb at 2.70 to 2.78 Å and 3 Zn at 3.07 to 3.14 Å, where Zn had 4 Sb at 2.69 to 2.78 Å and 2 Zn at 3.30 Å.", "In r²SCAN+rVV10 the crystal's bands meet or nearly do, so its step to the valence-band top is rough.", "The remaining notes are on the crystal's structure and ground state.", "Learned potentials relaxed some other structures of this formula and put them higher, and DFT didn't calculate them, so one may still be lower.", "The ground state's bands, in r²SCAN+rVV10, touch or overlap only slightly, and that functional can close a real gap."]}, "run_times": {"this_property": ["Our DFT code, r²SCAN single point, 2 runs (5 atoms): 6 s (75 k-points) and 9 s (847 k-points) on 4 vCPUs (AMD EPYC).", "Our DFT code, r²SCAN single point with band energies, 2 runs (5 atoms, 375 k-points): 7 s (bands at 9 k-points) and 15 s (bands at 203 k-points) on 4 vCPUs (AMD EPYC).", "Our DFT code, r²SCAN single point with band energies (5 atoms, 375 k-points, bands at 679 k-points): 8 s on 16 vCPUs (AMD EPYC).", "Our DFT code, HSE06 single point with band energies, 4 runs (5 atoms, 144 k-points): from 32 s (bands at 1 k-point) to 52 s (bands at 4 k-points) on 16 vCPUs (AMD EPYC), summing to 3.0 min.", "Our DFT code, r²SCAN single point with band energies (5 atoms, 196 k-points, bands at 4 k-points): 6 s on 4 vCPUs (AMD EPYC).", "Our DFT code, r²SCAN DFPT permittivity and Born charges with their ground state (5 atoms, 75 k-points): 2.4 min on 4 vCPUs (AMD EPYC).", "Our DFT code, r²SCAN DFPT Γ-point phonons with their ground state (5 atoms, 75 k-points): 4.7 min on 4 vCPUs (AMD EPYC).", "pydefect, finite-size charge corrections, 31 runs: 2 to 3 s each on 4 vCPUs (AMD EPYC), summing to 70 s.", "Its runs, timed or not, include those on the perfect crystal, and the semilocal search for the defect's structures."]}}